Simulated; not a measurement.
{"formula": "CaSiO3", "space_group": "P-1", "property": "point defect", "of": {"defect": "La on Ca's site", "site": ["Ca", "2i", 0.4098, 0.768, 0.3525]}, "method": {"name": "HSE06 supercell at one k-point, with the atoms relaxed from where r²SCAN left them after a search in PBEsol, and corrected for its size, with r²SCAN's changes of energy in a larger supercell of 180 atoms", "program": "VASP 6.6.1, with our DFT code for the band gap and the permittivities, and pydefect 0.10.1 for the correction", "known_error": "Twenty donors' levels were 0.13 eV from measured ones on average, but the eight deeper than 0.1 eV were 0.3 off and the worst 1.2; those tests had no larger supercell and no relaxation in the hybrid."}, "notes": ["The remaining notes are on the crystal's structure and ground state.", "A real form can lie above another if it is made at high pressure or temperature. DFT can also misrank two forms, as r²SCAN puts rutile above anatase, and hcp Co above bcc.", "The gap in r²SCAN is typically 20 to 30% too narrow, by our tests."], "caution": "Some of these results are doubtful; see the notes after them.", "values": {"host_band_gap_eV": 6.6, "stable_charges": null, "transition_levels": [{"charges": "+1/-1", "above_valence_band_eV": null, "below_conduction_band_eV": null}]}, "structure": {"cell": {"a": 6.654, "b": 6.696, "c": 9.274, "alpha": 69.76, "beta": 83.46, "gamma": 75.98}, "sites": [["Ca", "2i", 0.074, 0.4217, 0.3353], ["Ca", "2i", 0.2378, 0.2553, 0.0006], ["Ca", "2i", 0.4098, 0.768, 0.3525], ["Si", "2i", 0.0432, 0.0218, 0.6986], ["Si", "2i", 0.2704, 0.7737, 0.9844], ["Si", "2i", 0.3929, 0.6609, 0.7063], ["O", "2i", 0.0428, 0.7306, 0.4037], ["O", "2i", 0.1282, 0.6002, 0.0602], ["O", "2i", 0.1367, 0.0044, 0.8627], ["O", "2i", 0.1394, 0.1107, 0.2641], ["O", "2i", 0.2454, 0.9011, 0.6133], ["O", "2i", 0.2677, 0.471, 0.7432], ["O", "2i", 0.3858, 0.8434, 0.0947], ["O", "2i", 0.4124, 0.3836, 0.4058], ["O", "2i", 0.4537, 0.6899, 0.8648]], "relaxed_in": "r²SCAN", "starting_structure": "a measured one from the Crystallography Open Database"}, "ground_state": {"method": "r²SCAN", "program": "our DFT code", "energy_above_hull_meV_per_atom": 14, "magnetic_order": "none"}, "notes_on_the_results": {"notes": ["Charges from +1 to −1 were calculated, in a supercell of 90 atoms whose images lie 10.5 Å apart. There, at one mean-value k-point, away from Γ, VASP relaxed 55 defect structures with PBEsol, and then, with r²SCAN, the best at each charge that the defect held. A relaxation stops, often at its first step in the second functional, once it is predicted to gain under 4 meV more in the first or 8 meV in the second, and that gain is counted. One that runs out of steps may have up to 50 meV left. The size correction (after Kumagai and Oba) uses a static permittivity of 7.9 to 9.8 by axis. Each of three sites of Ca had its own search through the charges. The numbers here are for the site Ca3, on which the defect costs least in r²SCAN, to within 0.05 eV, at a charge of 0.", "VASP then relaxed the perfect cell and four of the defect's structures in HSE06, on the same lattice. The perfect cell's atoms moved by up to 0.02 Å, which gained 0.03 eV, and the defect's structures were given the same moves beforehand. The valence-band top is the perfect cell's highest level, moved by r²SCAN's step from its k-point to the true top. The gap of 6.60 eV is HSE06's by our DFT code on r²SCAN's structure, plus the 0.01 eV by which relaxing widened it at the cell's k-point.", "The study in r²SCAN has these doubts. At a charge of 0 the electron settles on La, whose empty 4f levels r²SCAN puts too low, so that charge's energy and levels aren't settled. The hybrid started only from its structures, so a level beside a charge of 0 isn't settled here either.", "With r²SCAN, VASP also relaxed the states that are stable or nearly so in a larger supercell, of 180 atoms whose images lie 13.3 Å apart, and corrected them likewise. That changed their energies by −0.01 eV at +1 and 0.00 eV at 0. HSE06 wasn't run in that cell, and its energies at those charges are given the same changes.", "As the Fermi level rises through the gap, the defect's charge seems to go from +1 to −1. (+1/−1) isn't settled: at a charge of 0, the study in r²SCAN, with self-interaction taken out, traps its electron, and the hybrid binds it less than that study does, and by under 0.6 eV if at all, starting from a structure from that study. Whatever that state's energy, the charges +1 and −1 cross 6.00 eV above the valence-band top and 0.60 eV below the conduction-band bottom, so the donor level is at least that deep. The charge of −1 may not be stable at all, since the state at a charge of 0 may lie lower.", "Counting from the valence-band top, the study from r²SCAN's energies, in HSE06's gap of 6.59 eV on r²SCAN's structure, has (+1/0) at 4.56 eV. That study's energy at a charge of 0 isn't plain r²SCAN's, whose self-interaction tends to spread a carrier. The trapped electron's energy is taken from its orbital, as calculated in the same structure without that carrier. Not all of that study's levels are settled.", "At a charge of +1, it has 7 O at 2.33 to 2.81 Å, where Ca had 7 O at 2.27 to 2.90 Å. At a charge of −1, it has 7 O at 2.35 to 2.78 Å, where Ca had 6 O at 2.27 to 2.62 Å, and lies 0.4 Å off the site, and one O atom has moved 1.1 Å off its site.", "The defect's own relaxation in HSE06 gained 0.01 eV at +1 and 0.03 eV at −1. With self-interaction taken out, the study in r²SCAN traps an electron 2.03 eV from the conduction-band bottom, at a charge of 0. Methods can differ by half an eV or more on such a carrier, even on one structure.", "Where La has a partly filled d or f shell, its levels are less sure, since its starting structures and spins are r²SCAN's, and a hybrid too can misplace such a shell. At a charge of −1 the extra electrons spread widely from each of the search's usual starting structures that settled in PBEsol, whose conduction band lies too low. So four distorted starting structures were relaxed again at a k-point where that band lies 0.77 eV higher. The lowest structure that kept those electrons localised was relaxed in r²SCAN at the usual k-point, and kept them there too.", "The levels on the other sites are only for information, and are from r²SCAN's energies in the first supercell, counted from HSE06's valence-band top. On Ca2 it costs 0.18 eV less in mid-gap, and has (+1/0) at 5.33 eV; (0/−1) unsettled at 6.53 eV. On Ca1 it costs 0.18 eV more in mid-gap, and has (+1/0) at 5.34 eV.", "These further numbers aren't settled. A state at a charge of 0 isn't counted, since a carrier is bound less than in r²SCAN with its self-interaction taken out. If it is counted, then by HSE06's own states, at +1, 0 and −1, the metastable (+1/0) lies 0.29 eV below the conduction-band bottom.", "This La has its usual valence at a charge of +1, so at −1 the last electrons may be trapped on the host's atoms beside it. Only the nearest neighbours are listed, so longer bonds may be left out. An element's sites are numbered in the order in which the structure lists them.", "No starting structure put a second electron into the first one's distortion, so a state with two may lie lower than any here, which would deepen its level or add one.", "HSE06 often makes so wide a gap too narrow, by a few tenths of an eV or, in the widest, by over 2 eV, so levels may lie further from one edge or both than is given, and one just inside the true gap may be missed.", "The remaining notes are on the crystal's structure and ground state.", "The crystal lies 14 meV per atom above another structure of this formula, a measured one (COD 9005777) in space group P-1 too but with its atoms arranged differently."]}, "run_times": {"this_property": ["Our DFT code, r²SCAN single point (30 atoms, 32 k-points): 10 s on 16 vCPUs (AMD EPYC).", "Our DFT code, HSE06 single point with band energies (30 atoms, 18 k-points, bands at 6 k-points): 2.8 min on 16 vCPUs (AMD EPYC).", "Our DFT code, r²SCAN single point with band energies (30 atoms, 60 k-points, bands at 4 k-points): 13 s on 16 vCPUs (AMD EPYC).", "Our DFT code, r²SCAN DFPT Γ-point phonons, permittivity and Born charges with their ground state (30 atoms, 32 k-points, further k-points of its own for the field's response): 1.9 min on 16 vCPUs (AMD EPYC).", "pydefect, finite-size charge corrections, 75 runs: 2 to 4 s each on 4 vCPUs, summing to 3.3 min.", "Its runs, timed or not, include those on the perfect crystal, and the semilocal search for the defect's structures."]}}